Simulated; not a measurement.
{"formula": "C11H16O3", "space_group": "C222_1", "property": "refractive index and optical absorption", "method": {"name": "r²SCAN+rVV10 by independent particles, moved to HSE06's gap, without excitons, local fields, phonons or spin–orbit coupling", "program": "dft", "known_error": "In our tests on three crystals of molecules or rare-gas atoms the refractive index was 6 to 9% too high, partly because their relaxed cells are denser than the measured ones."}, "notes": ["The onsets rest on HSE06's gap, which is too narrow in such crystals, and leave out excitons, which lower a real edge and so take back much of that error, or reverse it. In our two tests, that gap lay 0.3 and 0.4 eV above the measured edge of absorption.", "Coordinates of k are in the reciprocal axes of the conventional cell.", "The remaining notes are on the crystal's structure and ground state.", "In a crystal of molecules, the gap in r²SCAN+rVV10 was typically 35 to 45% narrower than by G₀W₀ in our tests."], "structure": {"cell": {"a": 7.553, "b": 9.828, "c": 12.216}, "sites": [["C", "4a", 0.1599, 0, 0], ["C", "8c", 0.1235, 0.0779, 0.5034], ["C", "8c", 0.1397, 0.1467, 0.3915], ["C", "8c", 0.2097, 0.4125, 0.8233], ["C", "8c", 0.2412, 0.436, 0.1947], ["C", "8c", 0.248, 0.3621, 0.0852], ["H", "8c", 0.0152, 0.1323, 0.3467], ["H", "8c", 0.0825, 0.397, 0.8646], ["H", "8c", 0.1169, 0.3657, 0.0472], ["H", "8c", 0.1369, 0.392, 0.2455], ["H", "8c", 0.135, 0.0792, 0.7397], ["H", "8c", 0.1563, 0.2559, 0.4046], ["H", "8c", 0.2017, 0.3587, 0.7452], ["H", "8c", 0.2185, 0.2455, 0.5944], ["O", "4a", 0.3196, 0, 0], ["O", "8c", 0.0599, 0.1004, 0.9584]], "relaxed_in": "r²SCAN+rVV10", "starting_structure": "a measured one from the Crystallography Open Database"}, "values": {"refractive_index_at_long_wavelengths": 1.62, "electronic_permittivity": 2.63, "refractive_index_at_589_nm": 1.64, "refractive_index_at_589_nm_by_polarisation": {"along a": 1.68, "along b": 1.62, "along c": 1.61}, "birefringence_at_long_wavelengths": 0.072, "birefringence_at_589_nm": 0.075, "abbe_number": 73, "onset_of_direct_absorption_at_1_per_μm_eV": 7.7, "onset_above_band_gap_eV": 0.03, "onset_of_direct_absorption_at_10_per_μm_eV": 8.33, "direct_absorption_at_589_nm_per_μm": 0, "efficiency_of_an_ideal_solar_cell_0.5_μm_thick_by_direct_absorption_percent": 0.0}, "ground_state": {"method": "r²SCAN+rVV10", "program": "dft", "energy_above_hull_meV_per_atom": 104, "magnetic_order": "none"}, "notes_on_the_results": {"notes": ["Every transition is moved up by 1.19 eV, which makes the least direct gap 7.67 eV, as in HSE06. That is also its band gap, to within 0.02 eV.", "The transition across r²SCAN+rVV10's least direct gap, at a point near k = (0.09, 1, 0), is weak: its Kane energy 2|p|²/m is 0.05 eV, as a mean over polarisations (0.00 along a, 0.14 along b and 0.01 along c). The first transition at that point whose mean Kane energy is 1 eV or more lies 0.79 eV higher.", "Some polarisation reaches 1 per μm at 7.67 eV, and at 8.34 eV all of them do, a spread of 0.67 eV. By axis, it is first reached at 8.05 eV along a, 7.67 eV along b and 8.34 eV along c.", "Up to 15 eV, the mean ε₂, smoothed by 0.1 eV, has a peak of 2.1 at 8.5 eV.", "The remaining notes are on the crystal's structure and ground state.", "Its volume ends 8% smaller than in the measured structure from which it began. The calculation leaves out thermal and zero-point expansion."]}, "run_times": {"this_property": ["HSE06 single point with band energies (60 atoms, 16 k-points, bands at 5 k-points): 34 s on 16 vCPUs (AMD EPYC).", "r²SCAN+rVV10 single point with independent-particle optics (60 atoms, 48 k-points, 24-point k-mesh for the optics, 209 bands, k·p interpolation between the k-points): 49 s on 16 vCPUs (AMD EPYC).", "r²SCAN+rVV10 single point with independent-particle optics (60 atoms, 48 k-points, 1 k-point for the optics, 94 empty bands): 22 s on 16 vCPUs (AMD EPYC).", "Together these used 28 vCPU-minutes."]}}